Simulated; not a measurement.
{"formula": "C20H14O10Zn", "space_group": "P-1", "property": "relaxed structure and formation energy", "method": {"name": "r²SCAN+rVV10", "program": "dft", "known_error": "On molecular and organic crystals with hydrogen in our tests, none with a Hubbard U, it put 14 formation energies 0.1 eV per atom below their measured enthalpies, and made volumes 5% too small, on average. Its competing phases and elements may have used any of our builds. Put on one zero, their energies agreed within 0.13 meV per atom in nine of ten, but about one magnetic run in fifty ended in another state."}, "notes": ["The hull is built from a list of measured and predicted phases of these elements, in the same method. Most of those were relaxed by a learned potential and then loosely by DFT, which in a few left the potential's cell as it was.", "The formation energy leaves out zero-point energy, which matters with so much hydrogen.", "The cohesive energy is relative to free atoms, and not to free molecules.", "An organic compound can lie far above the hull and still keep, since its bonds change only over high barriers.", "The groups are judged by their atoms' distances, and leave out bonds to metals.", "A label such as H1 counts that element's sites, in the structure's order.", "The formation energy is relative to hcp Zn, H₂ molecules, graphite and O₂ molecules.", "Our list of phases has no other structure of this formula, so none was compared.", "In a crystal of molecules, the gap in r²SCAN+rVV10 was typically 35 to 45% narrower than by G₀W₀ in our tests."], "structure": {"cell": {"a": 6.54, "b": 6.691, "c": 10.324, "alpha": 84.52, "beta": 89.52, "gamma": 66.65}, "sites": [["Zn", "1a", 0, 0, 0], ["H", "2i", 0.1312, 0.3079, 0.9283], ["H", "2i", 0.0873, 0.3116, 0.4592], ["H", "2i", 0.129, 0.5893, 0.0724], ["H", "2i", 0.1597, 0.3147, 0.6961], ["H", "2i", 0.156, 0.8059, 0.3794], ["H", "2i", 0.2258, 0.2928, 0.2323], ["H", "2i", 0.461, 0.7483, 0.225], ["C", "2i", 0.2197, 0.8127, 0.7597], ["C", "2i", 0.2502, 0.2892, 0.4963], ["C", "2i", 0.2914, 0.2903, 0.627], ["C", "2i", 0.3223, 0.7767, 0.4138], ["C", "2i", 0.3664, 0.7756, 0.5451], ["C", "2i", 0.3895, 0.2651, 0.2713], ["C", "2i", 0.4213, 0.258, 0.4074], ["C", "2i", 0.4397, 0.7647, 0.8117], ["C", "2i", 0.484, 0.7534, 0.9551], ["C", "2i", 0.4946, 0.7433, 0.3283], ["O", "2i", -0.0008, 0.2859, 0.8989], ["O", "2i", 0.0472, 0.8537, 0.8198], ["O", "2i", 0.1952, 0.811, 0.6282], ["O", "2i", 0.3245, 0.3732, 0.0017], ["O", "2i", 0.334, 0.8715, 0.0249]], "relaxed_in": "r²SCAN+rVV10", "before_relaxation": {"source": "a measured one from the Crystallography Open Database", "space_group": "P-1", "cell": {"a": 6.611, "b": 6.84, "c": 10.392, "alpha": 85.64, "beta": 89.47, "gamma": 66.09}, "sites": [["Zn", "1a", 0, 0, 0], ["H", "2i", 0.1028, 0.3049, 0.9351], ["H", "2i", 0.112, 0.3073, 0.4679], ["H", "2i", 0.1183, 0.6022, 0.0763], ["H", "2i", 0.1797, 0.3111, 0.685], ["H", "2i", 0.184, 0.7985, 0.3857], ["H", "2i", 0.252, 0.2893, 0.2385], ["H", "2i", 0.4695, 0.7433, 0.2416], ["C", "2i", 0.2202, 0.8139, 0.7583], ["C", "2i", 0.2521, 0.288, 0.4967], ["C", "2i", 0.2929, 0.2889, 0.6266], ["C", "2i", 0.3247, 0.7763, 0.4149], ["C", "2i", 0.3694, 0.775, 0.5451], ["C", "2i", 0.3912, 0.2641, 0.2718], ["C", "2i", 0.422, 0.2579, 0.4079], ["C", "2i", 0.44, 0.7658, 0.8103], ["C", "2i", 0.4829, 0.7532, 0.9537], ["C", "2i", 0.4958, 0.7436, 0.3294], ["O", "2i", 0.0046, 0.2779, 0.9036], ["O", "2i", 0.0494, 0.8563, 0.8184], ["O", "2i", 0.1966, 0.8104, 0.6285], ["O", "2i", 0.3268, 0.3687, 0.0057], ["O", "2i", 0.3313, 0.8677, 0.0242]]}}, "values": {"formation_energy_eV_per_atom": -0.488, "energy_above_hull_meV_per_atom": 190, "cohesive_energy_eV_per_atom": 5.31, "band_gap_eV": 2.71, "gap_is_direct": true, "least_direct_gap_eV": 2.71, "density_g_per_cm3": 1.93, "volume_Å3_per_atom": 9.17, "magnetic_order": "none", "covalent_groups_of_non_metals_per_formula_unit": {"H2O": 2, "C10H5O4": 2}, "dimensions_of_bonding": 0, "is_polar": false, "nearest_neighbours_Å": {"H–O": 0.99, "H–C": 1.08, "C–O": 1.23, "C–C": 1.36, "Zn–O": 2.01}, "neighbours": {"Zn": "6 O (2 at 2.01, 2 at 2.09 and 2 at 2.15 Å) [ZnO₆ octahedron]", "H1 and H3": "1 O at 0.99 Å, facing 1 O at 1.70 to 1.73 Å (O–H···O 169 to 171°)", "H2, H4, H5, H6 and H7": "1 C at 1.08 to 1.09 Å", "C1 and C9": "2 O at 1.23 to 1.37 Å and 1 C at 1.44 to 1.50 Å", "C2, C3, C4, C6 and C10": "1 H at 1.08 to 1.09 Å and 2 C at 1.36 to 1.42 Å (C–C–C 119 to 122°)", "C5": "1 O at 1.36 Å and 2 C at 1.39 and 1.40 Å", "C7": "3 C (2 at 1.40 and 1 at 1.42 Å)", "C8": "3 C (1 at 1.36, 1 at 1.44 and 1 at 1.50 Å)", "O1": "2 H at 0.99 Å (105° apart) and 1 Zn at 2.09 Å", "O2 and O5": "1 C at 1.23 to 1.26 Å and 1 Zn at 2.01 to 2.15 Å (C–O–Zn 122 to 130°)", "O3": "2 C at 1.36 and 1.37 Å (123° apart)", "O4": "1 C at 1.26 Å"}, "lowest_mixture_of_other_formulas": [{"formula": "H2O", "space_group": "R-3", "share_of_atoms": 0.467, "formation_energy_eV_per_atom": -1.067, "structure_is_from": "the Materials Project"}, {"formula": "C", "share_of_atoms": 0.422}, {"formula": "ZnCO3", "space_group": "R-3c", "share_of_atoms": 0.111, "formation_energy_eV_per_atom": -1.623, "structure_is_from": "the Materials Project"}], "energy_above_that_mixture_meV_per_atom": 190}, "measured": ["Measured at an unlisted temperature: a = 6.611 Å, b = 6.840 Å, c = 10.392 Å, α = 85.64°, β = 89.47° and γ = 66.09° (Cui et al., Acta Crystallographica E, 2011; COD 2228692). The relaxed volume is 3.6% smaller. In the measured cell, the relaxed fractional coordinates put every atom but H within 0.07 Å of its measured place, and every H within 0.21 Å. A measured place of H is often rough, above all where it was found with X-rays, which hardly see H and put it too near the atom that it is bonded to.", "Measured: volume 9.52 Å³/atom (293 K, diffraction)."], "notes_on_the_results": {"notes": ["DFT reaches this structure both by itself and after a learned potential has taken the relaxation's first steps. No distortion of lower symmetry was looked for, except any that an order of spins or orbitals brings, so the crystal may be unstable against one.", "The strongest bonds, judged by their lengths, form separate ZnH₁₄C₂₀O₁₀ groups, and the shortest contact between those is H–O at 1.70 Å. Between atoms other than H it is O–O at 2.67 Å.", "No moments survive from a start with parallel spins.", "The band gap is direct, at the zone-boundary point k = (0.5, 0.5, 0). The valence bands are as high at a point near k = (0.44, 0.29, 0.08), to within 0.01 eV. Here k is in the reciprocal axes of the conventional cell."]}, "run_times": {"relaxation_and_ground_state": ["The learned potential PET-MAD, first guess at the structure, which DFT may not use (45 atoms): 28 s on 4 vCPUs (AMD EPYC).", "r²SCAN+rVV10 single point, 2 runs (45 atoms, 24 k-points, spin-polarised): 11 to 19 s each on 16 vCPUs (Intel Xeon).", "r²SCAN+rVV10 relaxation, 3 runs (45 atoms): from 21 s (90 k-points, 2 steps) to 42 s (24 k-points, 13 steps) on 16 vCPUs (Intel Xeon), summing to 88 s.", "r²SCAN+rVV10 single point with band energies, 3 runs (45 atoms, 24 k-points): from 12 s (bands at 15 k-points) to 51 s (bands at 88 k-points) on 16 vCPUs (Intel Xeon), summing to 78 s.", "Together these used 54 vCPU-minutes."]}}